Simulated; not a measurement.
{"formula": "ZrTaN3", "space_group": "Pnma", "property": "band gap under pressure", "method": {"name": "r²SCAN, from cells of slightly less and more volume with the shape and atoms relaxed, at 0 K", "program": "dft", "known_error": "In our tests of r²SCAN on nine mostly stiff crystals without moments, the gap's dE/d ln V was on average 1.0 eV from the measured one and its dE/dP 7 meV per GPa, though a soft crystal's error per GPa can be many times that."}, "notes": ["The slopes leave out spin–orbit coupling, which can change them."], "caution": "Some of these results are doubtful; see the notes after them.", "structure": {"cell": {"a": 5.736, "b": 3.095, "c": 12.09}, "sites": [["Zr", "4c", 0.158, 0.25, 0.2024], ["Ta", "4c", 0.2552, 0.25, 0.9499], ["N", "4c", 0.0323, 0.25, 0.3996], ["N", "4c", 0.1432, 0.25, 0.785], ["N", "4c", 0.3717, 0.25, 0.562]], "relaxed_in": "r²SCAN", "starting_structure": "a calculated one from the Alexandria database"}, "values": {"gap_slope_with_pressure_meV_per_GPa": null, "gap_slope_with_log_volume_eV": null, "least_direct_gap_slope_with_log_volume_eV": null, "hydrostatic_bulk_modulus_GPa": 260}, "ground_state": {"method": "r²SCAN", "program": "dft", "energy_above_hull_meV_per_atom": 54, "band_gap_eV": 0.16, "band_gap_with_spin_orbit_eV": 0.18, "magnetic_order": "none"}, "notes_on_the_results": {"notes": ["With 1% less and more volume (steps of 0.01 in ln V), and the shape and atoms relaxed, the pressure changes by +2.69 and −2.52 GPa, which is a bulk modulus of 260 GPa. Each 1% of volume changes a by 0.35%, b by 0.21% and c by 0.44%.", "The r²SCAN gap changes by −24 meV when squeezed and by +28 meV when stretched. Those make no single slope. The squeezed side alone gives a dE/d ln V of 2.36 eV and the stretched side 2.79, and neither counts as a result.", "The least direct gap changes by −21 meV when squeezed and by +26 meV when stretched. Those make no single slope. The squeezed side alone gives a dE/d ln V of 2.12 eV and the stretched side 2.56, and neither counts as a result.", "The remaining notes are on the crystal's structure and ground state.", "In r²SCAN, a gap as narrow as this crystal's is often half the real one, or less."]}, "run_times": {"this_property": ["r²SCAN relaxation in a fixed cell, 6 runs (20 atoms, 180 k-points): from 10 s (5 steps) to 26 s (6 steps) on 16 vCPUs (AMD EPYC), summing to 1.7 min.", "r²SCAN single point with band energies, 3 runs (20 atoms, 112 k-points): from 13 s (bands at 143 k-points) to 16 s (bands at 135 k-points) on 16 vCPUs (AMD EPYC), summing to 44 s.", "Together these used 39 vCPU-minutes."]}}